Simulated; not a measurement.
{"formula": "RbSn", "space_group": "I4_1/acd", "property": "elastic stiffness", "method": {"name": "r²SCAN, from the stresses under strains of about 1% with the atoms relaxed, at 0 K", "program": "dft", "known_error": "In our tests of r²SCAN on semiconductors and insulators without moments, the bulk modulus was typically 6% from the measured one (167 crystals), and the shear modulus 4%, mostly too high (57)."}, "notes": ["The constants are the independent ones, in Voigt's notation, with x along a and y in the plane of a and b.", "The first three moduli are a polycrystal's, as Hill's means of Reuss's and Voigt's bounds, and they give the sound speeds and the Debye temperature. The hydrostatic bulk modulus is a single crystal's, in the limit of zero pressure. The minimum conductivity is Cahill's estimate of what vibrations alone would carry in the same solid fully disordered, at high temperature, and isn't the crystal's.", "An elastically stable crystal can still have unstable vibrations.", "The values leave out spin–orbit coupling.", "The remaining notes are on the crystal's structure and ground state.", "The gap in r²SCAN is typically 20 to 30% too narrow, by our tests."], "values": {"bulk_modulus_GPa": 13.1, "shear_modulus_GPa": 8.0, "young_modulus_GPa": 19.9, "poisson_ratio": 0.25, "elastically_stable": true, "elastic_constants_GPa": {"C11": 21.0, "C12": 8.9, "C13": 8.1, "C33": 25.5, "C44": 8.5, "C66": 9.3}, "density_g_per_cm3": 4.0, "hydrostatic_bulk_modulus_GPa": 13.1, "bulk_modulus_bounds_GPa": [13.1, 13.1], "shear_modulus_bounds_GPa": [7.9, 8.1], "universal_anisotropy_index": 0.13, "bulk_over_shear_modulus": 1.63, "young_moduli_along_x_y_z_GPa": [16.3, 16.3, 21.1], "linear_compressibilities_along_x_y_z_per_TPa": [27.6, 27.6, 21.7], "longitudinal_sound_speed_km_per_s": 2.43, "transverse_sound_speed_km_per_s": 1.41, "mean_sound_speed_km_per_s": 1.57, "debye_temperature_K": 134, "minimum_lattice_thermal_conductivity_W_per_m_K": 0.24}, "structure": {"origin_choice": 2, "cell": {"a": 11.83, "c": 19.377}, "sites": [["Rb", "16e", 0.14, 0, 0.25], ["Rb", "16f", 0.1214, 0.3714, 0.125], ["Sn", "32g", 0.064, 0.1423, 0.4289]], "relaxed_in": "r²SCAN", "starting_structure": "a measured one from the Crystallography Open Database"}, "ground_state": {"method": "r²SCAN", "program": "dft", "energy_above_hull_meV_per_atom": 0, "magnetic_order": "none"}, "run_times": {"this_property": ["r²SCAN relaxation in a fixed cell for the elastic constants, 5 runs (32 atoms, 16 k-points): from 18 s (3 steps) to 32 s (4 steps) on 16 vCPUs (AMD EPYC), summing to 2.1 min."]}}